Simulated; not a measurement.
{"formula": "RbCN3O6", "space_group": "P2_1/c", "property": "spin–orbit splittings at the band edges", "method": {"name": "r²SCAN with spin–orbit coupling", "program": "dft", "known_error": "In our tests on 11 semiconductors with no atom heavier than tellurium, r²SCAN's split-off energies were typically 5% under the measured ones (in Carrier and Wei, arXiv:cond-mat/0403409), while its gaps are usually too narrow, and its spin splittings have had only one test against measurement (Sakano et al., arXiv:1205.3005)."}, "notes": ["The bands, and so the gap, were made self-consistent with spin–orbit coupling, with no atom moved.", "The crystal has an inversion, which with time reversal keeps every level twofold, so no band's spins are split.", "Coordinates of k are in the reciprocal axes of the conventional cell.", "The remaining notes are on the crystal's structure and ground state.", "The gap in r²SCAN is typically 20 to 30% too narrow, by our tests."], "structure": {"cell": {"a": 7.825, "b": 8.24, "c": 11.076, "beta": 124.46}, "sites": [["Rb", "4e", 0.1175, 0.113, 0.3751], ["C", "4e", 0.4036, 0.6138, 0.6216], ["N", "4e", 0.2735, 0.5312, 0.6533], ["N", "4e", 0.3207, 0.7322, 0.5127], ["N", "4e", 0.3909, 0.0612, 0.8062], ["O", "4e", 0.1295, 0.7493, 0.9357], ["O", "4e", 0.1377, 0.6075, 0.6526], ["O", "4e", 0.2951, 0.0802, 0.8636], ["O", "4e", 0.3103, -0.0035, 0.6845], ["O", "4e", 0.3039, 0.1148, 0.1805], ["O", "4e", 0.4371, 0.6846, 0.9958]], "relaxed_in": "r²SCAN", "starting_structure": "a calculated one from the Materials Cloud three-dimensional crystals database, as copied in the data set Massive Atomic Diversity"}, "values": {"r²SCAN_gap_without_the_coupling_eV": 2.57, "r²SCAN_gap_with_the_coupling_eV": 2.57, "valence_top_at": "Γ", "conduction_bottom_at": "zone-boundary point k = (0.5, 0, 0)", "valence_spin_splitting_meV": 0, "valence_spin_splitting_coefficient_α_eV_Å": 0, "conduction_spin_splitting_meV": 0, "conduction_spin_splitting_coefficient_α_eV_Å": 0}, "ground_state": {"method": "r²SCAN", "program": "dft", "energy_above_hull_meV_per_atom": 472, "magnetic_order": "none"}, "notes_on_the_results": {"notes": ["Without the coupling, neither edge is a threefold level that lies clear of the other bands, so no split-off energy is given."]}, "run_times": {"this_property": ["r²SCAN+SOC single point with band energies (44 atoms, 3×3×3 k-mesh, with a search for the band edges over many further k-points): 43 s on 16 vCPUs (Intel Xeon)."]}}